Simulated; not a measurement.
{"step": "Ge• + H₂ → Ge–H + H", "site": "a dangling bond on Ge, backed by three Ge", "place": "0.2 Å into the Ge from interface 2, Ge(001) under GeO₂", "stack": "GeO₂ on Ge(001) (model 2)", "series": ["the step X• + H₂ → X–H + H (X is the site's own atom), at the dangling bonds in a stack of GeO₂ on Ge(001) (model 2)"], "model": "The clean cell has 192 atoms and is 11.4 × 11.4 Å in the plane. It repeats 18 Å of Ge and 10 Å of amorphous GeO₂, with no vacuum. In the plane the Ge has r²SCAN's lattice constant (a = 5.677 Å). The film is one small, fully bonded network of about 3.7 g/cm³, which stands in for the glass. The channel's atoms with one, two and three bonds to O number 3, 6 and 1 at interface 1, and 3, 3 and 4 at interface 2. The cell is one of 48 networks that were annealed by switching bonds under a model of springs, with four H atoms on chosen sorts of site. The learned potential PET-MAD relaxed the lowest, and r²SCAN chose among eight for a low energy, a clean gap, a small field in the channel and a usual density. The cell was aged until 47 anneals and pushes with PET-MAD proposed nothing that r²SCAN put 0.01 eV lower. r²SCAN then relaxed its atoms and its period. A real interface has many local structures, and this is only one.", "method": "Plane-wave PAW DFT in our DFT code, with waves that fade out about a cutoff of 510 eV and end at 561, the one k-point (¼, ¼, ¼) and 0.01 eV of Gaussian smearing. A model of springs sketched routes for this step, with its possible partners and the sides from which they meet. PET-MAD and another learned potential followed those, and proposed 2 routes. The meta-GGA r²SCAN took a single point at each one's top, and relaxed the ends of each, with all atoms free in a fixed lattice. It ran a climbing-image nudged elastic band of five inner images on 2 of them, and the one with about the lowest top is given, with a preference for the named bonds and for low ends. That path dipped under an end, so it was run again from the dip. The screened hybrid HSE06 then relaxed that route's ends and band again. The values in the double range-separated hybrid HISS and the long-range corrected hybrid LC-ωPBE are single points on HSE06's structures. The values in r²SCAN+rVV10 and the GGA RPBE are single points on r²SCAN's structures. The periodic images of each stage's fitted dipole are removed by this study's own model of layered dielectrics. Every functional's start, top and end were solved with a search for lower electronic states. This is one step at one site of one model, and another mechanism can be lower. The energies have no vibrations, tunnelling or temperature.", "known_errors": "Against 10 measured activation energies of H₂'s reaction with dangling bonds and of the H's loss, with zero-point terms, HSE06 was 0.35 eV off on average (16% of their size). That missed our marks, but beat predicting no change between like cases. The others' mean misses were: HISS 0.36 eV (17%), r²SCAN 0.39 eV (18%). At the Si and Ge of a channel, its barriers counted from H₂ in the gas were on average 0.33 eV too low (21%), and its energies to free an H atom 0.48 eV too high (18%). Some of the measured barriers count from H₂ dissolved in the oxide, which could move that first error by 0.1 eV (6%) either way. Those are all in Si, SiGe, SiC or SiO₂, and no other material's, passivant's or step's energy was checked. In 162 cases drawn at random, a wider search from another seed found a top over 0.1 eV lower in r²SCAN for 11, by up to 1.05 eV (65% of its barrier). In 124 cases, VASP's r²SCAN barrier on the same structures differed by 0.01 eV on average (0.9%). A site alone was relaxed once from the clean stack's structure, with no search for lower forms. ", "notes": ["In HSE06 and r²SCAN the H that is given off ends bonded to Ge15, and not as a free atom."], "conventions": "The reaction energy is the end's less the start's. Each is this route's own local minimum, with the reactants or the products side by side, and their lowest form can lie well under it. Atoms keep their numbers in the clean stack, but for added ones and the site's own H, which follow those, and z runs across the layers. Each near atom is given in one periodic image, so a bond may cross the cell's edge. An IAO charge is an atom's charge in our DFT code's intrinsic atomic orbitals.", "bonds_in_HSE06": {"broken": ["Ge15–Ge23", "H193–H194"], "formed": ["Ge5–H193", "Ge15–H194"]}, "barrier_eV": {"HSE06": 1.44, "HISS": 1.37, "LC-ωPBE": 1.24, "r²SCAN": 1.42, "r²SCAN+rVV10": 1.41, "RPBE": 1.65}, "reverse_barrier_eV": {"HSE06": 1.3, "HISS": 1.38, "LC-ωPBE": 1.52, "r²SCAN": 1.27, "r²SCAN+rVV10": 1.25, "RPBE": 1.18}, "reaction_energy_eV": {"HSE06": 0.14, "HISS": -0.01, "LC-ωPBE": -0.28, "r²SCAN": 0.15, "r²SCAN+rVV10": 0.16, "RPBE": 0.47}, "eV over the neutral dangling bond alone and H₂ in the gas": {"start": {"HSE06": 0.22, "HISS": 0.16, "LC-ωPBE": 0.16, "r²SCAN": 0.17, "r²SCAN+rVV10": 0.07, "RPBE": 0.5}, "top": {"HSE06": 1.66, "HISS": 1.53, "LC-ωPBE": 1.4, "r²SCAN": 1.59, "r²SCAN+rVV10": 1.48, "RPBE": 2.15}, "end": {"HSE06": 0.35, "HISS": 0.15, "LC-ωPBE": -0.12, "r²SCAN": 0.32, "r²SCAN+rVV10": 0.23, "RPBE": 0.97}}, "eV over the neutral passivated site alone and a free H atom": {"start": {"HSE06": -1.3, "HISS": -1.2, "LC-ωPBE": -1.02, "r²SCAN": -1.48, "r²SCAN+rVV10": -1.54, "RPBE": -1.42}, "top": {"HSE06": 0.14, "HISS": 0.17, "LC-ωPBE": 0.22, "r²SCAN": -0.06, "r²SCAN+rVV10": -0.13, "RPBE": 0.22}, "end": {"HSE06": -1.16, "HISS": -1.21, "LC-ωPBE": -1.3, "r²SCAN": -1.32, "r²SCAN+rVV10": -1.38, "RPBE": -0.96}}, "reaction_energy_between_the_separated_parts_eV": {"HSE06": 1.51, "HISS": 1.36, "LC-ωPBE": 1.18, "r²SCAN": 1.64, "r²SCAN+rVV10": 1.61, "RPBE": 1.93}, "agreement_of_the_functionals": {"spread_of_the_barrier": "0.41 eV, or 28% of HSE06's barrier", "all_give_the_reaction_energy_one_sign": false}, "paths": {"HSE06": {"distance_along_it_angstrom": [0.0, 1.01, 2.02, 3.4, 4.92, 6.64, 8.75], "uncorrected_energy_eV": [0.0, 0.02, 0.03, 1.44, 0.86, 0.69, 0.14], "lengths_angstrom": {"Ge5–H193": [2.74, 2.8, 2.5, 1.55, 1.52, 1.52, 1.52], "Ge15–Ge23": [2.54, 2.54, 2.54, 2.54, 2.55, 2.47, 3.26], "Ge15–H194": [2.95, 3.08, 3.06, 3.15, 2.88, 2.87, 1.55], "H193–H194": [0.75, 0.74, 0.75, 1.53, 2.36, 2.94, 3.79]}}, "r²SCAN": {"distance_along_it_angstrom": [0.0, 1.03, 2.1, 3.19, 4.32, 5.36, 6.62], "uncorrected_energy_eV": [0.0, 0.01, 0.11, 1.42, 1.19, 0.37, 0.15], "lengths_angstrom": {"Ge5–H193": [2.73, 2.81, 2.32, 1.54, 1.52, 1.52, 1.52], "Ge15–Ge23": [2.55, 2.55, 2.55, 2.55, 2.59, 3.06, 3.28], "Ge15–H194": [2.92, 3.04, 3.03, 3.0, 2.02, 1.56, 1.55], "H193–H194": [0.74, 0.74, 0.75, 1.58, 2.6, 3.06, 3.72]}}}, "hydrogen's_vibrations_in_r²SCAN": {"moving_atoms_with_all_others_held": ["H193", "H194"], "harmonic_modes_per_cm": {"start": [265, 298, 355, 408, 430, 4365], "top": ["640i", 218, 301, 434, 602, 1976], "end": [539, 563, 607, 643, 1937, 2151], "H₂ in the gas": [4437]}, "zero_point_energy_to_add_eV": {"barrier": {"H": -0.16, "D": -0.114}, "top_over_H₂_in_the_gas": {"H": -0.06, "D": -0.04}, "reverse_barrier": {"H": -0.18, "D": -0.128}, "reaction_energy": {"H": 0.02, "D": 0.014}}}, "rates": {"about": "Estimates as (kT/h) exp(−barrier/kT), with any zero-point term above, and with no entropy or tunnelling. They are for atoms that already lie as at that end, so the supply of a reactant isn't in them. A barrier under 0.15 eV has none, nor has a path with no top between its ends, or an end that is held or that lies over a dip. The isotope ratio is from the harmonic partition functions of the modes above. An error of 0.1 eV is a factor of 18 at 125 °C, and of 6 at 400 °C.", "forward at 125 °C": {"log10_per_second": {"HSE06": -3.3, "HISS": -2.4, "LC-ωPBE": -0.8, "r²SCAN": -3.0, "r²SCAN+rVV10": -2.9, "RPBE": -5.9}, "spread_in_decades": 5.1, "rate_over_that_with_D_for_every_moving_H": 4.9}, "forward at 400 °C": {"log10_per_second": {"HSE06": 3.6, "HISS": 4.1, "LC-ωPBE": 5.1, "r²SCAN": 3.7, "r²SCAN+rVV10": 3.8, "RPBE": 2.0}, "spread_in_decades": 3.1, "rate_over_that_with_D_for_every_moving_H": 2.9}, "reverse at 125 °C": {"log10_per_second": {"HSE06": -1.3, "HISS": -2.3, "LC-ωPBE": -4.0, "r²SCAN": -0.9, "r²SCAN+rVV10": -0.6, "RPBE": 0.3}, "spread_in_decades": 4.3, "rate_over_that_with_D_for_every_moving_H": 3.7}, "reverse at 400 °C": {"log10_per_second": {"HSE06": 4.8, "HISS": 4.2, "LC-ωPBE": 3.1, "r²SCAN": 5.0, "r²SCAN+rVV10": 5.1, "RPBE": 5.7}, "spread_in_decades": 2.6, "rate_over_that_with_D_for_every_moving_H": 2.1}}, "electrons_in_HSE06": {"gap of Ge, eV": 0.67, "start": {"iao_charges": {"H193": 0.0, "H194": 0.01, "Ge5": 0.04}, "hirshfeld_spins": {"Ge5": 0.49}, "localised orbitals over the valence edge of Ge": [{"eV": 0.55, "spin": "down", "filling": 0.0, "largest_shares": {"Ge5": 0.34, "Ge14": 0.07, "Ge13": 0.07, "Ge6": 0.05}}]}, "top": {"iao_charges": {"H193": 0.0, "H194": 0.01, "Ge5": 0.04}, "hirshfeld_spins": {"H194": 0.64, "Ge5": 0.1}}, "end": {"iao_charges": {"H193": 0.01, "H194": -0.11, "Ge5": 0.03}, "hirshfeld_spins": {"Ge23": 0.45, "Ge32": 0.07}, "localised orbitals over the valence edge of Ge": [{"eV": 0.65, "spin": "down", "filling": 0.0, "largest_shares": {"Ge23": 0.31, "Ge32": 0.06, "H194": 0.06}}]}}, "ends_in_HSE06": {"start": [{"atom": "H193", "bonds_angstrom": {"H194": 0.746}}, {"atom": "H194", "bonds_angstrom": {"H193": 0.746}}, {"atom": "Ge5", "bonds_angstrom": {"Ge14": 2.49, "Ge6": 2.503, "Ge13": 2.567}, "bond_angles_degrees": [100.7, 103.9, 107.9]}], "end": [{"atom": "H193", "bonds_angstrom": {"Ge5": 1.52}}, {"atom": "H194", "bonds_angstrom": {"Ge15": 1.552}}, {"atom": "Ge5", "bonds_angstrom": {"H193": 1.52, "Ge14": 2.469, "Ge6": 2.481, "Ge13": 2.512}, "bond_angles_degrees": [102.0, 107.6, 107.8, 109.4, 112.3, 117.3]}]}, "near_atoms_in_HSE06_angstrom": {"start": {"H194": [0.19, -0.48, 0.04], "H193": [-0.34, 0.05, 0.09], "O177": [1.1, -1.36, -1.95], "O169": [-2.29, 1.14, -0.48], "Ge5": [1.25, 2.14, 0.89], "O179": [-0.27, -2.77, 0.96], "O146": [-2.49, -1.11, 1.22], "Ge15": [-1.23, -1.94, 2.18], "O161": [1.75, 1.31, -2.22], "Ge14": [2.28, 0.45, 2.4], "Ge124": [2.39, -0.3, -2.47], "Ge127": [-3.43, 0.26, 0.55], "O164": [-0.72, 2.65, -2.23], "Ge23": [0.48, -0.73, 3.61], "Ge89": [-2.28, 2.58, -1.47], "Ge116": [0.75, -3.07, -2.09], "Ge4": [0.63, 2.19, -3.23], "Ge13": [-0.54, 3.26, 2.35], "Ge18": [-2.21, 2.12, 3.78], "Ge6": [3.15, 3.74, 0.62], "Ge10": [-4.17, 1.22, 2.61], "Ge29": [-0.84, 0.64, 5.16], "O101": [4.75, 3.02, 0.92], "O174": [3.34, 4.54, -0.93], "O102": [3.17, 5.04, 1.85]}, "top, those over 0.1 Å from the start": {"H194": [0.0, 0.0, 0.0], "H193": [0.53, 1.43, -0.16], "Ge5": [1.24, 2.13, 1.03]}, "end, those over 0.1 Å from the start": {"H194": [-1.09, -0.51, 2.42], "H193": [0.61, 1.6, -0.23], "O177": [0.94, -1.3, -2.0], "O169": [-2.36, 1.13, -0.56], "Ge5": [1.24, 2.1, 1.06], "O179": [-0.25, -2.6, 0.98], "O146": [-2.82, -1.36, 0.69], "Ge15": [-1.59, -1.87, 1.87], "O161": [1.65, 1.34, -2.34], "Ge14": [2.33, 0.42, 2.5], "Ge124": [2.25, -0.28, -2.54], "Ge127": [-3.55, 0.23, 0.38], "O164": [-0.84, 2.65, -2.39], "Ge23": [0.74, -0.82, 3.89], "Ge4": [0.54, 2.24, -3.34], "Ge10": [-4.12, 1.17, 2.55], "O174": [3.24, 4.5, -0.91]}}, "other_routes_in_r²SCAN": ["Its top lies 0.00 eV over the given one's."], "run_times": ["r²SCAN relaxation in our DFT code (192 atoms): 68 s on 16 vCPUs (AMD EPYC).", "r²SCAN single point with a search for lower states in our DFT code, 5 runs (191 to 193 atoms): 164 to 520 s each on 16 vCPUs (AMD EPYC, Intel Xeon).", "sketches of the reaction's routes from a model of springs: 3 s on 2 vCPUs (AMD EPYC).", "searches for saddles and their ends with a learned potential, and not DFT (193 atoms): 58 s on one shared H100.", "r²SCAN single point in our DFT code, 2 runs (193 atoms): 102 to 129 s each on 16 vCPUs (AMD EPYC).", "r²SCAN relaxation of a reaction's end in our DFT code, 7 runs (191 to 193 atoms): 240 to 986 s each on 16 vCPUs (AMD EPYC, Intel Xeon).", "search of the reaction's routes with the learned potential PET-MAD (193 atoms): 568 s on 16 vCPUs (Intel Xeon).", "r²SCAN elastic band in our DFT code, 3 runs (193 atoms): 1,619 to 2,346 s each on 32 vCPUs (AMD EPYC, Intel Xeon).", "HSE06 relaxation in our DFT code (192 atoms): 273 s on 32 vCPUs (AMD EPYC).", "HSE06 single point with a search for lower states in our DFT code (192 atoms): 41 s on one H200.", "HSE06 relaxation of a reaction's end in our DFT code (193 atoms): 633 s on 32 vCPUs (AMD EPYC).", "HSE06 relaxation of a reaction's end in our DFT code, 2 runs (191 to 193 atoms): 26 to 29 s each on one H100.", "HSE06 elastic band in our DFT code (193 atoms): 313 s on one H100.", "HSE06 single point with a search for lower states in our DFT code, 4 runs (191 to 193 atoms): 43 to 57 s each on one H100.", "HISS single point with a search for lower states in our DFT code, 4 runs (191 to 193 atoms): 57 to 71 s each on one H100.", "HISS single point with a search for lower states in our DFT code (192 atoms): 61 s on one H200.", "RPBE single point with a search for lower states in our DFT code, 5 runs (191 to 193 atoms): 208 to 337 s each on 16 vCPUs (AMD EPYC, Intel Xeon).", "r²SCAN+rVV10 single point with a search for lower states in our DFT code, 5 runs (191 to 193 atoms): 268 to 681 s each on 16 vCPUs (AMD EPYC, Intel Xeon).", "LC-ωPBE single point with a search for lower states in our DFT code, 4 runs (191 to 193 atoms): 87 to 105 s each on one H100.", "LC-ωPBE single point with a search for lower states in our DFT code (192 atoms): 74 s on one H200.", "r²SCAN displacements of hydrogen in our DFT code, 3 runs (193 atoms): 878 to 2,387 s each on 16 vCPUs (AMD EPYC, Intel Xeon)."]}